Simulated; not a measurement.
{"formula": "CuAsO4", "space_group": "I4_1md", "property": "effective masses", "method": {"name": "r²SCAN without spin–orbit coupling or phonons, as the bare bands' conductivity masses, averaged over each edge's carriers at 300 K", "program": "The DFT code and BoltzTraP2 26.3.1", "known_error": "We have no test on magnets, whose masses depend strongly on the functional."}, "notes": ["A carrier's mass is the harmonic mean over directions.", "The distance to the next band is the least at one k-point, among the states within 0.1 eV of the edge.", "The masses are averaged over magnetic domains.", "The moments are held in their order, which a real crystal may have lost at 300 K. Another order, even of nearly the same energy, can halve or double a heavy mass.", "The remaining notes are on the crystal's structure and ground state.", "r²SCAN can choose the wrong magnetic order, or give one to a crystal that really has none."], "caution": "Some of these results are doubtful; see the notes after them.", "structure": {"cell": {"a": 6.245, "c": 5.788}, "sites": [["Cu", "4a", 0, 0, 0], ["As", "4a", 0, 0, 0.4857], ["O", "8b", 0, 0.1913, 0.2561], ["O", "8b", 0, 0.1908, 0.7276]], "relaxed_in": "r²SCAN", "starting_structure": "a calculated one from the Alexandria database"}, "values": {"electron_mass_mₑ": 0.52, "electron_masses_by_direction_mₑ": {"in the ab plane": 0.37, "along c": 2.5}, "electron_density_of_states_mass_mₑ": 1.6, "effective_density_of_conduction_states_at_300_K_per_cm3": 4.9e+19, "distance_to_the_next_conduction_band_of_its_spin_eV": 0.35, "hole_mass_mₑ": 2.0, "hole_masses_by_direction_mₑ": {"in the ab plane": 1.4, "along c": 6.5}, "hole_density_of_states_mass_mₑ": 4.4, "effective_density_of_valence_states_at_300_K_per_cm3": 2.3e+20, "distance_to_the_next_valence_band_of_its_spin_eV": 0.01}, "ground_state": {"method": "r²SCAN", "program": "dft", "energy_above_hull_meV_per_atom": 72, "magnetic_order": "antiferromagnetic"}, "notes_on_the_results": {"notes": ["The gap of these bands, 0.39 eV, is well under HSE06's, 1.82, but HSE06 can overstate the gaps of such compounds, so either may be the nearer.", "The real crystal may be a metal, without these band edges.", "The magnetic cell is twice as large as the crystal's primitive cell. That folds the bands, so the next band can be the same one, brought from another wavevector.", "The remaining notes are on the crystal's structure and ground state.", "Another structure of this formula, one built by analogy with a form of AuAsO₄, in space group C2/c, lies 15 meV per atom below the crystal.", "In its magnetic order, a distortion shifts atoms by up to 0.02 Å, which is averaged out in the structure that is given.", "Without a U, the gap in r²SCAN of a compound with moments on an open d shell can be several times too narrow."]}, "run_times": {"this_property": ["r²SCAN single point with band energies, 7 runs (24 atoms, 192 k-points, spin-polarised): from 34 s (bands at 22 k-points) to 2.9 min (bands at 320 k-points) on 16 vCPUs, summing to 9.7 min.", "BoltzTraP2, band interpolation and Boltzmann transport (24 atoms, 12 bands, 609 irreducible k-points): 43 s on 4 vCPUs (Intel Xeon).", "Together these used 2.6 vCPU-hours."]}}